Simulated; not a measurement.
{"formula": "Sr2Pd5Ag5", "space_group": "Pmmm", "property": "plasma frequency and Fermi velocity", "method": {"name": "r²SCAN", "program": "The DFT code and BoltzTraP2 26.3.1", "known_error": "In our tests on 28 metals, its plasma frequencies missed the measured ones by 13% in the median and were mostly too high, most of all in the magnets Fe and FeSn, at 1.7 and 2.6 times the measured."}, "notes": ["BoltzTraP2 interpolated the bands from 7140 irreducible k-points. The sums over the Fermi surface are at 300 K, without spin–orbit coupling. The plasma frequency is Drude's, unscreened. All electrons are taken to have one mean free path λ, which isn't calculated. Correlations that make electrons heavier are left out."], "structure": {"cell": {"a": 4.458, "b": 5.569, "c": 9.629}, "sites": [["Sr", "1a", 0, 0, 0], ["Sr", "1g", 0, 0.5, 0.5], ["Pd", "1d", 0.5, 0, 0.5], ["Pd", "4v", 0.5, 0.2493, 0.2511], ["Ag", "1f", 0.5, 0.5, 0], ["Ag", "2q", 0, 0, 0.3334], ["Ag", "2r", 0, 0.5, 0.1727]], "relaxed_in": "r²SCAN", "starting_structure": "a calculated one from the Alexandria database"}, "values": {"plasma_frequency_eV": 4.28, "rms_fermi_velocity_1e5_m_per_s": 7.48, "resistivity_times_mean_free_path_1e-16_ohm_m2": 21.1, "lowest_plasma_frequency_eV": 3.76, "highest_plasma_frequency_eV": 5.14, "resistivity_times_mean_free_path_along_best_axis_1e-16_ohm_m2": 16.4, "resistivity_times_mean_free_path_along_worst_axis_1e-16_ohm_m2": 25.2}, "ground_state": {"method": "r²SCAN", "program": "dft", "energy_above_hull_meV_per_atom": 14, "magnetic_order": "none"}, "notes_on_the_results": {"notes": ["The plasma frequency is 5.14 eV along a, 3.81 along b and 3.76 along c, with a root mean square of 4.28. On their own k-mesh, these sums have 0.25 states per eV and atom at the Fermi level.", "The resistivity times λ is 16.4 × 10⁻¹⁶ Ω m² along a, 24.3 along c and 25.2 along b, with a harmonic mean of 21.1."]}, "run_times": {"this_property": ["r²SCAN single point with band energies, 23 runs (12 atoms, 180 k-points): from 8 s (bands at 69 k-points) to 2.1 min (bands at 320 k-points) on 16 vCPUs, summing to 12 min.", "BoltzTraP2, band interpolation and Boltzmann transport, 5 runs (12 atoms, 6 bands): from 5 s (162 irreducible k-points) to 47 s (2,691 irreducible k-points) on 4 vCPUs (AMD EPYC), summing to 73 s.", "BoltzTraP2, band interpolation and Boltzmann transport (12 atoms, 6 bands, 7,140 irreducible k-points): 3.6 min on 32 vCPUs (AMD EPYC).", "Together these used 5.3 vCPU-hours."]}}